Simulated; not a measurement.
{"formula": "K3AgMo2O8", "space_group": "P-3m1", "property": "refractive index and optical absorption", "method": {"name": "r²SCAN by independent particles, moved to HSE06's gap, without excitons, local fields, phonons or spin–orbit coupling", "program": "dft", "known_error": "In our tests on 54 crystals with direct gaps over 1.2 eV, it missed the refractive index measured below the gap by 3% on average, while Abbe numbers were about a quarter too high, and absorption near the edge was often only half the measured."}, "notes": ["The onsets share the error of HSE06's gap. In our tests on 35 oxides of early transition metals to which it gave over 4 eV, HSE06's gap was always wider than the measured one, mostly an edge of absorption, by 1.0 eV on average.", "Coordinates of k are in the reciprocal axes of the conventional cell.", "The remaining notes are on the crystal's structure and ground state.", "r²SCAN puts Cu's and Ag's filled d levels too high, so such a compound's gap is typically 0.8 to 1.5 eV too narrow, and can close."], "caution": "Some of these results are doubtful; see the notes after them.", "values": {"refractive_index_at_long_wavelengths": 1.85, "electronic_permittivity": 3.43, "refractive_index_at_589_nm": 1.89, "refractive_index_at_589_nm_by_polarisation": {"across c": 1.89, "along c": 1.91}, "birefringence_at_long_wavelengths": 0.026, "birefringence_at_589_nm": 0.024, "abbe_number": 30, "onset_of_direct_absorption_at_1_per_μm_eV": 4.87, "onset_above_band_gap_eV": 0.06, "onset_of_direct_absorption_at_10_per_μm_eV": 4.92, "direct_absorption_at_589_nm_per_μm": 0, "efficiency_of_an_ideal_solar_cell_0.5_μm_thick_by_direct_absorption_percent": 0.0}, "structure": {"cell": {"a": 6.003, "c": 7.698}, "sites": [["K", "1a", 0, 0, 0], ["K", "2d", "1/3", "2/3", 0.3512], ["Ag", "1b", 0, 0, 0.5], ["Mo", "2d", "1/3", "2/3", 0.7938], ["O", "2d", "1/3", "2/3", 0.0218], ["O", "6i", 0.1747, 0.8253, 0.7087]], "relaxed_in": "r²SCAN", "starting_structure": "a calculated one from the Alexandria database"}, "ground_state": {"method": "r²SCAN", "program": "dft", "energy_above_hull_meV_per_atom": 14, "magnetic_order": "none"}, "notes_on_the_results": {"notes": ["Every transition is moved up by 1.24 eV, which makes the least direct gap 4.87 eV, as in HSE06. The band gap in HSE06 is 4.82 eV, and without phonons nothing is absorbed between the two.", "The transition across r²SCAN's least direct gap, at a point near k = (0, 0.41, 0.36), is weak: its Kane energy 2|p|²/m is 0.13 eV, as a mean over polarisations (0.15 across c and 0.08 along c). That is summed over the 2 transitions within about 0.03 eV of the lowest. The first transition at that point whose mean Kane energy is 1 eV or more lies 1.75 eV higher. But absorption is strong just above that gap, so the transition across the least direct gap doesn't describe the edge.", "Up to 12 eV, the mean ε₂, smoothed by 0.1 eV, has 6 peaks, of which the lowest in energy and the most prominent are 1.8 at 5.1 eV, 3.2 at 5.9 eV, 7.5 at 6.8 eV and 4.0 at 8.8 eV.", "Spin–orbit coupling, which is left out, narrows the band gap by 0.09 eV, and may move the onsets by as much."]}, "run_times": {"this_property": ["HSE06 single point with band energies (14 atoms, 18 k-points, bands at 3 k-points): 18 s on 16 vCPUs (Intel Xeon).", "r²SCAN single point with independent-particle optics (14 atoms, 100 k-points, 120 bands, k·p interpolation between the k-points): 93 s on 4 vCPUs (Intel Xeon).", "r²SCAN single point with independent-particle optics (14 atoms, 100 k-points, 1 k-point for the optics, 37 empty bands): 32 s on 4 vCPUs (Intel Xeon).", "Together these used 13 vCPU-minutes."]}}